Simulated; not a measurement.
{"formula": "IrSn2", "space_group": "Fm-3m", "property": "relaxed structure and ground state", "method": {"name": "r²SCAN", "program": "ABINIT 10.8.3", "in_general": "The crystal is relaxed with density functional theory in ABINIT, a plane-wave PAW code, using r²SCAN, a meta-GGA functional, with spin. DFT starts from a learned potential's guess (PET-MAD or PET-OMat) where that lies near the starting structure, and from the starting structure too where the guess goes far. A few collinear magnetic orders are tried wherever a moment survives, and the relaxation keeps the starting symmetry unless such an order lowers it. All this is at 0 K, for perfectly ordered crystals, without zero-point energy, spin–orbit coupling, a Hubbard U or long-range dispersion forces. ABINIT's PAW files are the JTH set, which was made with PBE.", "caveats": ["Grey tin, the reference for Sn, really lies about 0.02 eV per atom below white tin, the metal (Mehl et al., arXiv:2010.07168), and r²SCAN makes that 0.13. So a metal's formation energy can be about 0.1 eV too high for each Sn atom, as our fit to measured intermetallics also finds, with a wide scatter. That changes its energy above competing phases only as far as elemental Sn is one of those competing phases."]}, "notes": ["Grey tin, the reference for Sn, really lies about 0.02 eV per atom below white tin, the metal (Mehl et al., arXiv:2010.07168), and r²SCAN makes that 0.13. So a metal's formation energy can be about 0.1 eV too high for each Sn atom, as our fit to measured intermetallics also finds, with a wide scatter. That changes its energy above competing phases only as far as elemental Sn is one of those competing phases."], "structure": {"cell": {"a": 6.368}, "sites": [["Ir", "4a", 0, 0, 0], ["Sn", "8c", 0.25, 0.25, 0.25]], "relaxed_in": "r²SCAN", "starting_structure": "a measured one from the Crystallography Open Database", "before_relaxation": {"space_group": "Fm-3m", "cell": {"a": 6.338}, "sites": [["Ir", "4a", 0, 0, 0], ["Sn", "8c", 0.25, 0.25, 0.25]]}}, "values": {"volume_Å3_per_atom": 21.51, "density_g_per_cm3": 11.05, "formation_energy_eV_per_atom": -0.301, "band_gap_eV": 0.0, "magnetic_order": "none"}, "measured": ["Measured at an unlisted temperature: a = 6.338 Å (Wyckoff, Crystal Structures, volume 1, 1963; COD 9009019). The relaxed volume is 1.4% larger."], "notes_on_the_results": {"notes": ["Relaxed IrSn₂: space group Fm-3m, 3 atoms in the primitive cell, 21.51 Å³ per atom, 11.05 g/cm³", "Neighbours: Ir has 8 Sn at 2.76 Å [cube]. Sn has 4 Ir at 2.76 Å and 6 Sn at 3.18 Å.", "Formation energy: −0.301 eV per atom, from fcc Ir (space group Fm-3m) and grey Sn (space group Fd-3m).", "Magnetism: no moments. No lower state came from starting with parallel spins.", "Band gap (r²SCAN): none, so it is a metal. The density of states at the Fermi level, averaged over about 0.1 eV, is 0.43 per eV per atom."]}, "run_times": {"this_calculation": ["ABINIT, r²SCAN single point, 3 runs (3 atoms, light settings): from 35 s (7×7×7 k-mesh) to 70 s (7×7×7 k-mesh, spin-polarised) on 16 vCPUs (AMD EPYC), summing to 2.4 min.", "The learned potential PET-OMat, finite-difference Hessian to precondition DFT's relaxation, 2 runs (3 atoms): 7 s each on 4 vCPUs (Intel Xeon).", "ABINIT, r²SCAN relaxation, 2 runs (3 atoms, 2 steps): 2.0 min (12×12×12 k-mesh) and 32 min (7×7×7 k-mesh) on 16 vCPUs (AMD EPYC).", "ABINIT, r²SCAN single point with band energies (3 atoms, 9×9×9 k-mesh, bands at 72 k-points): 61 s on 16 vCPUs (AMD EPYC).", "Together these used 10 vCPU-hours."]}}